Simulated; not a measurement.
{"formula": "Nb5Mo4Pd", "space_group": "P4/mmm", "property": "orbital make-up of the electronic states", "method": {"name": "r²SCAN, with Löwdin's projections of the states", "program": "our DFT code", "known_error": "In our tests on 61 crystals, our DFT code and VASP agreed within 0.05 eV on a centre and 1 point on a share nine times in ten, but another choice of orbitals often changes a share by 10 to 60% of itself, and typically moves a centre by 0.1 eV, or by 0.3 for an early metal's d and 0.7 for a metal's p."}, "notes": ["Our DFT code projects the states on free atoms' orbitals, made orthogonal by Löwdin's method, and our own script averages over energy, so counts and shares are approximate.", "A shell's centre is the mean energy of the middle 80% of its filled states, over all its element's atoms, and its marks are the means around their 10% and 90% points. Its count includes its share of the bonds, so a formally empty shell has one too.", "Energies are from the Fermi level, and states are counted down to −12 eV, or −17 for Nb 4d and Mo 4d. A shell may have gaps between its marks, so its centre is a mean and needn't be a level. Weight in a distant band can pull a mark far out, and the centre too.", "Densities of states are of both spins, and are converged to about 5%, except beside narrow peaks and in dips. Those at the Fermi level are averaged over about 0.1 eV, so beside a steep edge they take in its tail.", "The rest of the states lies in shells that aren't named, such as most elements' outer s, or in no orbital, as between the atoms. Most metals' empty p shells aren't projected on, so their neighbours' counts and shares take in part of that weight."], "structure": {"cell": {"a": 3.238, "c": 15.952}, "sites": [["Nb", "1a", 0, 0, 0], ["Nb", "2g", 0, 0, 0.2008], ["Nb", "2g", 0, 0, 0.3961], ["Mo", "2h", 0.5, 0.5, 0.1002], ["Mo", "2h", 0.5, 0.5, 0.3029], ["Pd", "1d", 0.5, 0.5, 0.5]], "relaxed_in": "r²SCAN", "starting_structure": "a calculated one from the Alexandria database"}, "values": {"filled_shells": {"Nb 4d": {"electrons_per_atom": 4.1, "centre_eV": -2.33, "lower_mark_eV": -4.3, "upper_mark_eV": -0.6}, "Mo 4d": {"electrons_per_atom": 5.3, "centre_eV": -2.15, "lower_mark_eV": -3.9, "upper_mark_eV": -0.7}, "Pd 4d": {"electrons_per_atom": 9.1, "centre_eV": -4.03, "lower_mark_eV": -5.1, "upper_mark_eV": -2.0}}, "states_at_the_fermi_level_per_eV_per_atom": 0.86, "mean_states_per_eV_per_atom_in_ranges_from_the_fermi_level": {"−1.5 to 0 eV": 1.04, "−0.3 to 0 eV": 0.67, "0 to 0.3 eV": 0.97, "0 to 1.5 eV": 0.66}, "shares_at_the_fermi_level_percent": {"Nb 4d": 53, "Mo 4d": 27, "Pd 4d": 8, "the rest": 13}, "states_at_the_fermi_level_per_eV_per_atom_of_its_element": {"Nb 4d": 0.91, "Mo 4d": 0.58, "Pd 4d": 0.68}}, "ground_state": {"method": "r²SCAN", "program": "our DFT code", "energy_above_hull_meV_per_atom": 48, "magnetic_order": "none"}, "notes_on_the_results": {"notes": ["Within 1.5 eV of the Fermi level the density of states, per eV and atom and averaged over about 0.1 eV, is highest (1.35) at −1.10 eV. Within 1.5 eV of the Fermi level it is lowest (0.48) at +1.10 eV."]}, "run_times": {"this_property": ["Our DFT code, r²SCAN single point with density of states (10 atoms, 363 k-points, 2,000-point k-mesh for the density of states): 18 s on 16 vCPUs (AMD EPYC)."]}}